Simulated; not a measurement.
{"formula": "C14H28MnN2O12S2", "space_group": "P-1", "property": "orbital make-up of the electronic states", "method": {"name": "r²SCAN+rVV10, with Löwdin's projections of the states", "program": "our DFT code", "known_error": "In our tests on 61 crystals, our DFT code and VASP agreed within 0.05 eV on a centre and 1 point on a share nine times in ten, but another choice of orbitals often changes a share by 10 to 60% of itself, and typically moves a centre by 0.1 eV, or by 0.3 for an early metal's d and 0.7 for a metal's p."}, "notes": ["Our DFT code projects the states on free atoms' orbitals, made orthogonal by Löwdin's method, and our own script averages over energy, so counts and shares are approximate.", "A shell's centre is the mean energy of the middle 80% of its filled states, over all its element's atoms, and its marks are the means around their 10% and 90% points. Its count includes its share of the bonds, so a formally empty shell has one too.", "Energies are from the valence-band top, and states are counted down to −12 eV. A shell may have gaps between its marks, so its centre is a mean and needn't be a level. Weight in a distant band can pull a mark far out, and the centre too.", "The shares of the highest filled and the lowest empty state are means over any states that are degenerate with them. Those within 0.3 eV can differ, since a flatter band nearby can outweigh that state.", "The rest of the states lies in shells that aren't named, such as most elements' outer s, or in no orbital, as between the atoms. Most metals' empty p shells aren't projected on, so their neighbours' counts and shares take in part of that weight.", "The remaining notes are on the crystal's structure and ground state.", "Without a U, the gap in r²SCAN+rVV10 of a compound with moments on an open d shell can be several times too narrow.", "r²SCAN+rVV10 can choose the wrong magnetic order, or give one to a crystal that really has none."], "caution": "Some of these results are doubtful; see the notes after them.", "values": {"filled_shells": {"N 2p": {"electrons_per_atom": 3.8, "centre_eV": -8.44, "lower_mark_eV": -10.0, "upper_mark_eV": -4.9}, "H 1s": {"electrons_per_atom": 0.5, "centre_eV": -7.17, "lower_mark_eV": -10.2, "upper_mark_eV": -3.8}, "Mn 3d": {"electrons_per_atom": 5.2, "centre_eV": -1.55, "lower_mark_eV": -4.9, "upper_mark_eV": -0.1}, "C 2p": {"electrons_per_atom": 2.9, "centre_eV": -5.27, "lower_mark_eV": -9.7, "upper_mark_eV": -1.7}, "O 2p": {"electrons_per_atom": 5.0, "centre_eV": -4.93, "lower_mark_eV": -8.9, "upper_mark_eV": -2.3}, "S 3p": {"electrons_per_atom": 1.2, "centre_eV": -7.77, "lower_mark_eV": -9.2, "upper_mark_eV": -5.5}}, "shares_within_0.3_eV_of_the_valence_band_top_percent": {"Mn 3d": 72, "O 2p": 22, "H 1s": 1, "the rest": 5}, "shares_within_0.3_eV_of_the_conduction_band_bottom_percent": {"C 2p": 87, "H 1s": 3, "N 2p": 1, "the rest": 8}, "shares_of_the_highest_filled_state_percent": {"Mn 3d": 71, "O 2p": 24, "H 1s": 1, "the rest": 5}, "shares_of_the_lowest_empty_state_percent": {"C 2p": 85, "H 1s": 3, "N 2p": 1, "the rest": 10}, "other_spins_edge_below_the_valence_band_top_eV": 1.27, "other_spins_edge_above_the_conduction_band_bottom_eV": 0.0, "top_and_bottom_have_opposite_spins": false}, "structure": {"cell": {"a": 6.599, "b": 7.998, "c": 10.858, "alpha": 81.87, "beta": 78.39, "gamma": 75}, "sites": [["N", "2i", 0.3126, 0.5998, 0.8129], ["H", "2i", 0.001, 0.42, 0.4162], ["H", "2i", 0.0833, 0.2131, 0.6039], ["H", "2i", 0.1637, 0.6829, 0.8299], ["H", "2i", 0.1603, 0.975, 0.297], ["H", "2i", 0.1783, 0.6574, 0.0976], ["H", "2i", 0.2465, 0.4229, 0.7113], ["H", "2i", 0.2998, 0.1524, 0.8842], ["H", "2i", 0.3224, 0.5037, 0.8874], ["H", "2i", 0.3676, 0.7524, 0.0542], ["H", "2i", 0.3864, 0.969, 0.8361], ["H", "2i", 0.4258, 0.6701, 0.8094], ["H", "2i", 0.4272, 0.255, 0.434], ["H", "2i", 0.5131, 0.4448, 0.6764], ["H", "2i", 0.4852, 0.957, 0.3838], ["Mn", "1a", 0, 0, 0], ["C", "2i", 0.06, 0.7776, 0.4338], ["C", "2i", 0.1064, 0.6613, 0.5381], ["C", "2i", 0.1964, 0.884, 0.3779], ["C", "2i", 0.2922, 0.6473, 0.5852], ["C", "2i", 0.3464, 0.5157, 0.6937], ["C", "2i", 0.379, 0.8739, 0.427], ["C", "2i", 0.4278, 0.7553, 0.5295], ["O", "2i", 0.0887, 0.17, 0.1154], ["O", "2i", 0.1222, 0.456, 0.1409], ["O", "2i", 0.2128, 0.7696, 0.0653], ["O", "2i", 0.255, 0.0604, 0.8534], ["O", "2i", 0.3589, 0.2929, 0.9738], ["O", "2i", 0.3951, 0.2023, 0.1926], ["S", "2i", 0.2402, 0.2819, 0.1072]], "relaxed_in": "r²SCAN+rVV10", "starting_structure": "a measured one from the Crystallography Open Database"}, "ground_state": {"method": "r²SCAN+rVV10", "program": "our DFT code", "energy_above_hull_meV_per_atom": 114, "magnetic_order": "ferromagnetic", "kind_of_order_is_decided_in_this_method": false}, "notes_on_the_results": {"notes": ["What a shell has below the lowest energy that is counted, as in the 2s bands of N, O and F, is left out, so its count can be short. That limit may run through a band here, so the marks and centres of N 2p and H 1s may depend on it.", "The remaining notes are on the crystal's structure and ground state.", "Its volume ends 6% smaller than in the measured structure from which it began. The calculation leaves out thermal and zero-point expansion.", "The magnetic order is undecided, since the lowest states are too close to rank with confidence."]}, "run_times": {"this_property": ["Our DFT code, r²SCAN+rVV10 single point with density of states (59 atoms, 48 k-points, 432-point k-mesh for the density of states, spin-polarised): 14 min on 16 vCPUs (AMD EPYC)."]}}